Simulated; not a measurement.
{"formula": "Sc8Al2Sn", "space_group": "C2/m", "property": "relaxed structure and formation energy", "method": {"name": "r²SCAN", "program": "our DFT code", "known_error": "On alloys and other crystals with few anions or none in our tests, it missed measured formation enthalpies by 0.05 eV per atom and volumes by 1.5% on average. Its competing phases and elements may have used any of our builds. Put on one zero, their energies agreed within 0.13 meV per atom in nine of ten, but about one magnetic run in fifty ended in another state."}, "notes": ["The values with spin–orbit coupling rest on a further run, with no atom moved and the spins started along c. All the others leave it out.", "The hull is built from a list of measured and predicted phases of these elements, in the same method. Most of those were relaxed by a learned potential and then loosely by DFT, which in a few left the potential's cell as it was.", "In our tests the cohesive energies of 22 transition metals missed by 0.4 eV per atom on average, and a compound carries its elements' errors in proportion.", "The states at the Fermi level are averaged over about 0.1 eV.", "A label such as Sc1 counts that element's sites, in the structure's order.", "The formation energy is relative to hcp Sc (ferromagnetic in r²SCAN, unlike the real metal; the moments lower that metal by about 40 meV per Sc atom), fcc Al and grey Sn.", "Our list of phases has no other structure of this formula, so none was compared.", "r²SCAN puts grey tin, the reference for Sn, about 0.1 eV per atom too far below white tin, the metal (against the real difference in Mehl et al., arXiv:2010.07168). So a metal's formation energy can be about 0.1 eV too high for each Sn atom, as our fit to measured intermetallics also finds, with a wide scatter. That changes its energy above the hull only where elemental Sn is a competing phase."], "caution": "Some of these results are doubtful; see the notes after them.", "values": {"formation_energy_eV_per_atom": -0.329, "energy_above_hull_meV_per_atom": 69, "cohesive_energy_eV_per_atom": 4.21, "band_gap_eV": 0.0, "states_at_fermi_level_per_eV_per_atom": 0.6, "unenhanced_sommerfeld_coefficient_mJ_per_K2_per_mol_of_atoms": 1.43, "density_g_per_cm3": 3.61, "volume_Å3_per_atom": 22.24, "magnetic_order": "antiferromagnetic", "kind_of_order_is_decided_in_this_method": false, "net_moment_μB_per_formula_unit": 0.0, "formation_energy_with_spin_orbit_eV_per_atom": -0.329, "band_gap_with_spin_orbit_eV": 0.0, "states_at_fermi_level_with_spin_orbit_per_eV_per_atom": 0.61, "dimensions_of_bonding": 3, "is_polar": false, "nearest_neighbours_Å": {"Sc–Al": 2.86, "Sc–Sn": 3.0}, "neighbours": {"Sc1": "3 Al (2 at 2.92 and 1 at 3.10 Å), 1 Sn at 3.12 Å and 9 Sc at 3.18 to 3.45 Å", "Sc2": "1 Al at 2.93 Å, 9 Sc at 2.96 to 3.49 Å and 1 Sn at 3.00 Å", "Sc3": "3 Al (1 at 2.92 and 2 at 2.99 Å), 2 Sn at 3.14 Å and 8 Sc at 3.19 to 3.45 Å", "Sc4": "1 Al at 2.86 Å, 10 Sc at 3.01 to 3.49 Å and 2 Sn at 3.59 Å", "Al": "8 Sc at 2.86 to 3.10 Å", "Sn": "12 Sc (8 at 3.00 to 3.14 and 4 at 3.59 Å)"}, "shortest_distances_of_other_pairs_Å": {"Al–Al": 3.45, "Al–Sn": 3.81}, "lowest_mixture_of_other_formulas": [{"formula": "Sc3Al", "space_group": "P6_3/mmc", "share_of_atoms": 0.727, "formation_energy_eV_per_atom": -0.295, "structure_is_from": "the Materials Project"}, {"formula": "Sc5Sn3", "space_group": "P6_3/mcm", "share_of_atoms": 0.182, "formation_energy_eV_per_atom": -0.753, "structure_is_from": "the Materials Project"}, {"formula": "Sc3Sn", "space_group": "P6_3/mmc", "share_of_atoms": 0.091, "formation_energy_eV_per_atom": -0.509, "structure_is_from": "the Materials Project"}], "energy_above_that_mixture_meV_per_atom": 69}, "structure": {"cell": {"a": 15.039, "b": 4.796, "c": 7.707, "beta": 118.36}, "sites": [["Sc", "4i", 0.0982, 0, 0.4595], ["Sc", "4i", 0.1842, 0, 0.9439], ["Sc", "4i", 0.3514, 0, 0.7999], ["Sc", "4i", 0.4417, 0, 0.2785], ["Al", "4i", 0.2798, 0, 0.3749], ["Sn", "2a", 0, 0, 0]], "relaxed_in": "r²SCAN", "before_relaxation": {"source": "a calculated one from the Alexandria database", "space_group": "C2/m", "cell": {"a": 15.531, "b": 4.562, "c": 7.441, "beta": 112.37}, "sites": [["Sc", "4i", 0.1006, 0, 0.458], ["Sc", "4i", 0.1832, 0, 0.9393], ["Sc", "4i", 0.3513, 0, 0.7915], ["Sc", "4i", 0.4468, 0, 0.2751], ["Al", "4i", 0.278, 0, 0.3565], ["Sn", "2a", 0, 0, 0]]}}, "repeats": [{"of": "relaxation and ground state", "report": ["VASP relaxed Sc₈Al₂Sn again in r²SCAN, from our DFT code's structure but with its own starting spins, with VASP's own PAW files and energies of the elements. Our DFT code's values are in brackets.", "It has space group C2/m, with a = 15.058 Å (15.039 Å), b = 4.788 Å (4.796 Å), c = 7.699 Å (7.707 Å), β = 118.17° (118.36°), and no atom shifted by more than 0.007 Å within the cell.", "Formation energy: −0.327 eV per atom (−0.329).", "Volume: 22.24 Å³ per atom (22.24).", "Gap: 0.00 eV (0.00).", "Net moment: 0.00 μB per formula unit (0.00).", "Largest site moment: 0.16 μB (0.16).", "Magnetism: undecided, since the lowest states are too close to rank with confidence. One has a net moment of 1.0 μB per formula unit, and the results here are for another, which is antiferromagnetic, with no net moment. Spins are parallel out to 4.92 Å, and opposed in all of the Sc4–Sc4 pairs at 5.34 Å and in none at 5.66 Å. The spins form (001) layers 1.5 to 3.8 Å apart, three up and three down. The moments within atomic spheres, whose radii are about 0.4 of each atom's shortest bond and so grow with it, are Sc1 ±0.12, Sc2 ±0.05, Sc3 ±0.05, Sc4 ±0.16 μB. DFT often gives a metal weak moments that the real one lacks, so these may not be real.", "This is the lowest state found from 13 collinear starts. On the structure relaxed from parallel spins, rougher runs with fewer k-points give the states these energies in meV per magnetic atom, by the share of Sc4–Sc4 pairs that are opposed: this order (all at 5.34 Å and all at 5.84 Å), −2.4; all at 5.34 Å and none at 5.84 Å, −1.1; parallel, 0; none at 5.34 Å and all at 5.84 Å, +0.7. With the full k-points, and relaxed only where that promised a gain, this state lies 2.9 meV per magnetic atom below parallel spins. Relaxing this order promised next to no gain, so its structure is the one to which the parallel start relaxed. The list leaves out the state without moments, which lies at +10.1. The atoms that count as magnetic here are half of the Sc."], "run_times": {"this_calculation": ["The learned potential PET-OMat, finite-difference Hessian to precondition DFT's relaxation (11 atoms): 9 s on 4 vCPUs (AMD EPYC)."]}}], "notes_on_the_results": {"notes": ["DFT reaches this structure both by itself and after a learned potential has taken the relaxation's first steps. No distortion of lower symmetry was looked for, except any that an order of spins or orbitals brings, so the crystal may be unstable against one.", "The magnetic order is undecided, since the lowest states are too close to rank with confidence. DFT often gives a metal weak moments that the real one lacks, so this one's may not be real."]}, "run_times": {"relaxation_and_ground_state": ["The learned potential PET-MAD, first guess at the structure, which DFT may not use (11 atoms): 10 s on 4 vCPUs (Intel Xeon).", "Our DFT code, r²SCAN single point, 3 runs (11 atoms): from 14 s (200 k-points, light settings) to 25 s (45 k-points, spin-polarised) on 4 vCPUs (AMD EPYC), summing to 58 s.", "Our DFT code, r²SCAN single point, 28 runs (spin-polarised): from 10 s (11 atoms, 240 k-points, light settings) to 1.9 min (22 atoms, 120 k-points, light settings) on 16 vCPUs, summing to 20 min.", "Our DFT code, r²SCAN relaxation, 4 runs (spin-polarised): from 11 s (11 atoms, 60 k-points, 2 steps) to 98 s (22 atoms, 100 k-points, 7 steps) on 16 vCPUs (AMD EPYC), summing to 3.0 min.", "Our DFT code, r²SCAN single point with band energies (22 atoms, 240 k-points, bands at 146 k-points, spin-polarised): 2.5 min on 16 vCPUs (AMD EPYC).", "Our DFT code, r²SCAN single point with density of states (22 atoms, 40 k-points, 320-point k-mesh for the density of states, spin-polarised): 55 s on 16 vCPUs (AMD EPYC).", "Our DFT code, r²SCAN+SOC single point with density of states (22 atoms, 40 k-points, 320-point k-mesh for the density of states): 2.6 min on 16 vCPUs (AMD EPYC).", "Together these used 7.9 vCPU-hours."]}}